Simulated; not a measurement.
{"formula": "C14H18O10S2", "space_group": "P-1", "property": "spin–orbit splittings at the band edges", "method": {"name": "r²SCAN with spin–orbit coupling", "program": "dft", "known_error": "In our tests on 11 semiconductors with no atom heavier than tellurium, r²SCAN's split-off energies were typically 5% under the measured ones (in Carrier and Wei, arXiv:cond-mat/0403409), while its gaps are usually too narrow, and its spin splittings have had only one test against measurement (Sakano et al., arXiv:1205.3005)."}, "notes": ["The bands, and so the gap, were made self-consistent with spin–orbit coupling, with no atom moved.", "The crystal has an inversion, which with time reversal keeps every level twofold, so no band's spins are split.", "Coordinates of k are in the reciprocal axes of the conventional cell.", "The remaining notes are on the crystal's structure and ground state.", "In a crystal of molecules, the gap in r²SCAN+rVV10 was typically 35 to 45% narrower than by G₀W₀ in our tests."], "values": {"r²SCAN_gap_without_the_coupling_eV": 3.28, "r²SCAN_gap_with_the_coupling_eV": 3.28, "valence_top_at": "zone-boundary point k = (0.5, 0, 0)", "conduction_bottom_at": "zone-boundary point k = (0.5, 0, 0.5)", "valence_spin_splitting_meV": 0, "valence_spin_splitting_coefficient_α_eV_Å": 0, "conduction_spin_splitting_meV": 0, "conduction_spin_splitting_coefficient_α_eV_Å": 0}, "structure": {"cell": {"a": 7.265, "b": 7.129, "c": 8.831, "alpha": 81.29, "beta": 80.79, "gamma": 74.04}, "sites": [["C", "2i", 0.0229, 0.1734, 0.4101], ["C", "2i", 0.0309, 0.3709, 0.3281], ["C", "2i", 0.0674, 0.9487, 0.6444], ["C", "2i", 0.0896, 0.1203, 0.5536], ["C", "2i", 0.1429, 0.9064, 0.7969], ["C", "2i", 0.4029, 0.307, 0.9522], ["C", "2i", 0.4527, 0.7409, 0.3456], ["H", "2i", 0.1065, 0.7908, 1.0032], ["H", "2i", 0.1521, 0.2182, 0.5992], ["H", "2i", 0.2058, 0.5329, 0.2536], ["H", "2i", 0.2828, 0.2519, 0.9351], ["H", "2i", 0.3241, 0.7853, 0.4271], ["H", "2i", 0.3776, 0.4629, 0.9112], ["H", "2i", 0.428, 0.2759, 0.0727], ["H", "2i", 0.4389, 0.1861, 0.6401], ["H", "2i", 0.5106, 0.582, 0.3569], ["O", "2i", 0.0386, 0.8212, 0.9077], ["O", "2i", 0.1111, 0.5093, 0.7144], ["O", "2i", 0.2044, 0.4012, 0.3155], ["O", "2i", 0.2262, 0.7246, 0.1474], ["O", "2i", 0.2873, 0.9522, 0.8145], ["S", "2i", 0.3856, 0.8263, 0.1563]], "relaxed_in": "r²SCAN+rVV10", "starting_structure": "a measured one from the Crystallography Open Database"}, "ground_state": {"method": "r²SCAN+rVV10", "program": "dft", "energy_above_hull_meV_per_atom": 185, "magnetic_order": "none"}, "notes_on_the_results": {"notes": ["Without the coupling, neither edge is a threefold level that lies clear of the other bands, so no split-off energy is given.", "The remaining notes are on the crystal's structure and ground state.", "Its volume ends 5% smaller than in the measured structure from which it began. The calculation leaves out thermal and zero-point expansion."]}, "run_times": {"this_property": ["r²SCAN single point, 2 runs (44 atoms): 7 s (24 k-points) and 18 s (100 k-points) on 16 vCPUs (AMD EPYC).", "r²SCAN single point with band energies, 2 runs (44 atoms, 24 k-points): 12 s (bands at 52 k-points) and 15 s (bands at 91 k-points) on 16 vCPUs (AMD EPYC).", "r²SCAN+SOC single point with band energies (44 atoms, 24 k-points, with a search for the band edges over many further k-points): 23 s on 16 vCPUs (AMD EPYC).", "Together these used 20 vCPU-minutes."]}}